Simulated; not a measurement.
{"formula": "Th2CoB10", "space_group": "Pbam", "property": "electric field gradients and quadrupole couplings", "method": {"name": "r²SCAN", "program": "dft", "known_error": "In our tests on 74 crystals, 83 quadrupole couplings of various elements lay typically 10% from the measured ones, and within 25% four times in five, though small ones can be far off."}, "notes": ["The gradients are for atoms at rest. Vzz is the tensor's principal value of largest size. A coupling is the size of eQVzz/h, for the isotope's tabulated quadrupole moment Q (Stone, IAEA, INDC(NDS)-0833, 2021). A site's number counts its element's sites in the structure's order.", "Spin–orbit coupling is left out, which can move the gradients at and beside Th. In our tests it moved some heavy elements' by next to nothing, and Bi's in Bi₂Se₃ by over half.", "We haven't compared a gradient at Th with measurement, so the known error doesn't cover it."], "caution": "Some of these results are doubtful; see the notes after them.", "structure": {"cell": {"a": 5.614, "b": 11.202, "c": 4.178}, "sites": [["Th", "4g", 0.1988, 0.3659, 0], ["Co", "2b", 0, 0, 0.5], ["B", "4h", 0.0344, 0.1871, 0.5], ["B", "4h", 0.1275, 0.54, 0.5], ["B", "4h", 0.1531, 0.6971, 0.5], ["B", "8i", 0.2001, 0.1131, 0.2003]], "relaxed_in": "r²SCAN", "starting_structure": "a measured one from the Crystallography Open Database"}, "values": {"sites": {"Th": {"Vzz_1e21_V_per_m2": 7.42, "asymmetry": 0.17, "isotope": "229Th", "quadrupole_coupling_size_MHz": 558, "highest_NQR_line_MHz": 166}, "Co": {"Vzz_1e21_V_per_m2": -4.06, "asymmetry": 0.72, "isotope": "59Co", "quadrupole_coupling_size_MHz": 41.3, "highest_NQR_line_MHz": 8.36}, "B1": {"Vzz_1e21_V_per_m2": -0.73, "asymmetry": 0.17, "Vzz_axis": "towards a neighbouring B", "isotope": "11B", "quadrupole_coupling_size_MHz": 0.712, "highest_NQR_line_MHz": 0.358}, "B2": {"Vzz_1e21_V_per_m2": -0.67, "asymmetry": 0.3, "Vzz_axis": "towards a neighbouring B", "isotope": "11B", "quadrupole_coupling_size_MHz": 0.657, "highest_NQR_line_MHz": 0.333}, "B3": {"Vzz_1e21_V_per_m2": -0.74, "asymmetry": 0.11, "Vzz_axis": "towards a neighbouring B", "isotope": "11B", "quadrupole_coupling_size_MHz": 0.723, "highest_NQR_line_MHz": 0.362}, "B4": {"Vzz_1e21_V_per_m2": -0.78, "asymmetry": 0.13, "Vzz_axis": "towards a neighbouring B", "isotope": "11B", "quadrupole_coupling_size_MHz": 0.766, "highest_NQR_line_MHz": 0.384}}}, "ground_state": {"method": "r²SCAN", "program": "dft", "energy_above_hull_meV_per_atom": 0, "magnetic_order": "none"}, "notes_on_the_results": {"notes": ["By Löwdin's projections, B1's p orbital along the axis of Vzz holds 0.89 electrons, and the two across it 0.83 each on average; B3's p orbital along the axis of Vzz holds 0.89 electrons, and the two across it 0.80 each on average; B4's p orbital along the axis of Vzz holds 0.89 electrons, and the two across it 0.83 each on average. These counts move charge from anions to cations, so they compare only between sites with like neighbours, and to about 0.03 electron. In our tests an imbalance of under 0.2 electron followed the gradient poorly.", "At Th and Co, a coarser mesh of k-points may change the gradient by up to a quarter, or by 0.04 × 10²¹ V/m² where it is small."]}, "run_times": {"this_property": ["r²SCAN single point with electric field gradients, 2 runs (26 atoms): 12 s (192 k-points) and 16 s (378 k-points) on 16 vCPUs (AMD EPYC).", "r²SCAN single point (26 atoms, 378 k-points): 29 s on 16 vCPUs (AMD EPYC).", "Together these used 15 vCPU-minutes."]}}